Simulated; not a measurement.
{"formula": "Ra2NpN3", "space_group": "Cmme", "property": "refractive index and optical absorption", "method": {"name": "r²SCAN by independent particles, moved to HSE06's gap, without excitons, local fields, phonons or spin–orbit coupling", "program": "dft", "known_error": "We have no test on magnets, and in our tests on 54 other crystals with direct gaps over 1.2 eV, it missed the refractive index measured below the gap by 3% on average."}, "notes": ["Spin–orbit coupling, which is left out, splits a partly filled f shell, and may change the gap and this spectrum markedly.", "The onsets share the error of HSE06's gap. We have no test on such magnets, and in our tests on four magnetic dioxides of actinides HSE06 missed the measured gap by 0.3 eV on average.", "The remaining notes are on the crystal's structure and ground state.", "Nearly all the compounds of Ra from which the hull is built are copies of like elements' compounds, so a missing competing phase is likelier than usual.", "A partly filled 5f shell has several states in r²SCAN, and a calculation can end in one that is up to 0.1 eV per atom above the lowest, with another gap and another ranking of the magnetic orders.", "The ground state's moments on neptunium are the spins alone, without the orbital moments that spin–orbit coupling brings. The real moments on neptunium, and their order, may be quite different, or they may vanish.", "r²SCAN puts the filled 5f levels of neptunium too high and the empty ones too low, so the real gap may be much wider than r²SCAN's.", "The ground state's band edges weren't searched for again with spin–orbit coupling, so its gap with that may be too wide. The ground state's two gaps alone don't show whether spin–orbit coupling has inverted the bands.", "With spin–orbit coupling a gap in r²SCAN is usually too narrow, unless the bands are inverted, so it needn't be nearer the real one than the gap without.", "r²SCAN can choose the wrong magnetic order, or give one to a crystal that really has none."], "caution": "Some of these results are doubtful; see the notes after them.", "structure": {"cell": {"a": 6.232, "b": 14.044, "c": 6.138}, "sites": [["Ra", "8m", 0, 0.0993, 0.2381], ["Np", "4g", 0, 0.25, 0.755], ["N", "4e", 0.25, 0.25, 0], ["N", "8m", 0, 0.111, 0.7335]], "relaxed_in": "r²SCAN", "starting_structure": "a guess, made by putting other elements into another crystal's structure, with its cell estimated from like compounds, by learned potentials and a fit to DFT's volumes"}, "values": {"refractive_index_at_long_wavelengths": 2.9, "electronic_permittivity": 8.44, "refractive_index_at_589_nm": 2.84, "refractive_index_at_589_nm_by_polarisation": {"along a": 3.47, "along b": 2.59, "along c": 2.34}, "birefringence_at_long_wavelengths": 0.28, "birefringence_at_589_nm": 1.133, "abbe_number": null, "onset_of_direct_absorption_at_1_per_μm_eV": 1.15, "onset_above_band_gap_eV": 0.14, "onset_of_direct_absorption_at_10_per_μm_eV": 1.62, "direct_absorption_at_589_nm_per_μm": 26, "efficiency_of_an_ideal_solar_cell_0.5_μm_thick_by_direct_absorption_percent": 28.1}, "ground_state": {"method": "r²SCAN", "program": "dft", "energy_above_hull_meV_per_atom": 0, "magnetic_order": "antiferromagnetic"}, "notes_on_the_results": {"notes": ["Every transition is moved up by 0.68 eV, which makes the least direct gap 1.07 eV, as in HSE06. The band gap in HSE06 is 1.01 eV, and without phonons nothing is absorbed between the two.", "The transition across r²SCAN's least direct gap is forbidden or nearly so: its Kane energy 2|p|²/m is under 0.01 eV. No transition at that point up to 3.0 eV higher has a mean Kane energy of 1 eV.", "Some polarisation reaches 1 per μm at 1.13 eV, and at 1.22 eV all of them do, a spread of 0.09 eV. By axis, it is first reached at 1.22 eV along a, 1.13 eV along b and 1.14 eV along c.", "Up to 8 eV, the mean ε₂, smoothed by 0.1 eV, has peaks of 6.7 at 1.9 eV, 6.2 at 4.5 eV and 5.9 at 6.7 eV.", "Light of 589 nm lies above the direct gap, so the index there is the real part of a complex one, which we haven't tested and which can change fast with the wavelength. The mean index doesn't rise from 656 nm to 486, where it is 3.16 and 2.39, so it has no Abbe number.", "Sunlight (AM1.5G) offers 47.6 mA/cm² above the band gap of 1.01 eV, of which a film 500 nm thick on a mirror, with no reflection at its front, absorbs 42.5 by direct transitions. With only the radiative loss of a perfect absorber with that gap, a film's efficiency would be 28.1%. That is as uncertain as the absorption near the edge.", "The shift exceeds the gap that it corrects, so the strength of the absorption near the edge is uncertain. Where that absorption is strong, the index is uncertain too, even at long wavelengths. In a magnet one shift for all transitions is crude, and those within an ion's own shell, which colour many such crystals, are missing. With Np, spin–orbit coupling could lower the edge by anything from almost nothing to about 1.2 eV, and no value from this spectrum is corrected for that. If p, d or f levels of Np form a band edge, spin–orbit coupling mixes them, which can brighten a weak or forbidden transition, though not one that parity forbids, and can shrink the spread between polarisations. r²SCAN misplaces the f levels of Np, so the transitions from or to them are unreliable."]}, "run_times": {"this_property": ["HSE06 single point with band energies, 2 runs (24 atoms, 12 k-points, bands at 1 k-point, spin-polarised): 7.3 to 8.3 min each on 32 vCPUs (Intel Xeon).", "PBEsol+U single point, 2 runs (24 atoms, 6 k-points, spin-polarised): 36 to 44 s each on 4 vCPUs (Intel Xeon).", "PBEsol+U search for the lowest filling of the orbitals (24 atoms, 6 k-points, spin-polarised, light settings): 35 s on 4 vCPUs (Intel Xeon).", "r²SCAN single point with independent-particle optics, 2 runs (24 atoms, 80 k-points, spin-polarised): 42 s (1 k-point for the optics, 118 empty bands) and 31 min (189 empty bands, k·p interpolation between the k-points) on 16 vCPUs (AMD EPYC).", "Together these used 17 vCPU-hours."]}}